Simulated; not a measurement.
{"material": "P6₃/mmc Hf₃Al₃C₅(0001) on R-3m B₁₃C₂(0001)", "family": "joints between two conductors", "design": {"substrate": "B13C2", "film": "Hf3Al3C5", "fit": 1}, "method": "One abrupt interface between two stoichiometric slabs in vacuum, at 0 K, with the film strained to the substrate. Indices are on the axes of each space group's standard setting. Each crystal was relaxed beforehand in r²SCAN+rVV10 in VASP. The learned potential PET-MAD ranked its faces and endings, and with D3 chose the arrangement, and but for magnetic metals and some other magnets set the film's thinning and inner displacements and each slab's far face, which DFT holds as they are. r²SCAN+rVV10 in our DFT code (PAW, 480 eV, dipole correction) relaxed up to 6 Å on each side of the interface, and the same atoms of each slab alone, for up to three pairs of endings. The values are those of the pair with the highest work of separation less the cost of its two cuts, which is the potential's less what the bare slabs gain in DFT.", "check_against_measurements": {"summary": "The works were compared with published values for 30 pairs. The 6 pairs of solid elements, whose values rest on estimated surface energies, were 0.27 J/m² off (root mean square), but the 24 of a metal on a carbide, nitride or boride, mostly measured as liquid drops and then raised by 28% (the median by which the solid metals' calculated surface energies exceed their liquids' measured surface tensions), were 1.3 J/m² too high on average, and their differences hardly beat predicting none (1.15 against 1.26 J/m²). The work functions of 41 faces, nearly all of elements, were 0.31 eV off, and 0.11 eV too low on average. Works between other compounds, and the distance, are unchecked. About a fifth of the library was added after this comparison: most of its magnets, ordered alloys and semimetals, every crystal of over 24 atoms, and those with Pr, Nd or a noble gas.", "properties": {"work of separation": {"bar": "missed, with an error in a change of 1.18 J/m², against a bar of 0.45 and 1.44 for predicting no change", "least_change_taken_as_resolved": "1.45 J/m²"}, "contact potential": {"bar": "missed, with an error in a change of 0.41 eV, against a bar of 0.30 and 0.82 for predicting no change", "least_change_taken_as_resolved": "0.45 eV"}}}, "warnings": ["Nothing tests how far the two crystals would react in time, or whether this interface could be grown. Other faces, endings or oxygen contents can give very different values."], "caution": "Some of these results are doubtful; see the notes after them.", "substrate": {"formula": "B13C2", "space_group": "R-3m", "lattice_lengths_A": [5.644, 5.644, 12.078], "face": "(0001)", "cells_in_the_ending": 1, "outer_planes_before_relaxing": "B, B₃ at 0.6 Å, B₃C at 1.6 Å, B₃C at 2.4 Å", "on_the_relaxed_bare_face": "each element's outermost atom lies at a depth of 0.0 Å for B and 1.0 Å for C", "bare_work_function_eV": 5.29}, "film": {"formula": "Hf3Al3C5", "space_group": "P6_3/mmc", "lattice_lengths_A": [3.312, 3.312, 27.327], "face": "(0001)", "cells_in_the_ending": 1, "outer_planes_before_relaxing": "Al, C at 0.7 Å, Hf at 2.2 Å", "on_the_relaxed_bare_face": "each element's outermost atom lies at a depth of 0.0 Å for Al, 0.7 Å for C and 2.3 Å for Hf", "note": "The lattice lengths are the unstrained crystal's, and the bare levels the strained film's.", "bare_work_function_eV": 3.71}, "fit": "3 cells of Hf₃Al₃C₅(0001) on 1 of B₁₃C₂(0001), with [01-10] along [11-20], in 27.6 Å² and 78 atoms; the film is strained by −1.6% and −1.6% in the plane and +1.0% along its normal", "values": {"work_of_separation_J_per_m2": 3.7, "shortest_distance_across_A": 1.46, "contact_potential_eV": -1.58}, "standard_errors": {}, "definitions": {"work_of_separation_J_per_m2": "The energy to part the interface into two relaxed slabs, with the film still strained.", "shortest_distance_across_A": "The shortest distance between an atom of the substrate and one of the film.", "contact_potential_eV": "The film's work function less the substrate's, on the bare faces that join."}, "search": ["the learned potential PET-MAD, with D3's dispersion, relaxed 48 placings of 6 pairs of endings, and has a work of separation of 3.73 J/m² for this one", "B₁₃C₂ ends, before relaxing and in one cell of its face, in B, B₃ at 0.6 Å, B₃C at 1.6 Å, B₃C at 2.4 Å", "Hf₃Al₃C₅ ends, before relaxing and in one cell of its face, in Al, C at 0.7 Å, Hf at 2.2 Å"], "other_endings": ["in the same DFT with B₁₃C₂ ending in B₃, B₃C at 1.0 Å, B₃C at 1.7 Å, B₃ at 2.7 Å, which ranks 0.61 J/m² behind: contact potential −1.28 eV and work of separation 3.11 J/m², with a bare work function of 4.99 eV for B₁₃C₂ and Al–B nearest across (its joined cell's furthest atom, of C, moved 0.24 Å)", "in the same DFT with B₁₃C₂ ending in B₃, B₃C at 1.0 Å, B₃C at 1.7 Å, B₃ at 2.7 Å and Hf₃Al₃C₅ ending in AlC, Al at 2.0 Å, C at 2.7 Å, which ranks 0.83 J/m² behind: contact potential −0.90 eV and work of separation 2.92 J/m², with a bare work function of 4.99 eV for B₁₃C₂, a bare work function of 4.09 eV for Hf₃Al₃C₅ and C–B nearest across (its joined cell's furthest atom, of Al, moved 0.52 Å)"], "bonding": "shortest distance across 1.46 Å (C–B, the film's atom first); contacts within 1.17 times their covalent radii and 0.7 Å of both atoms' shortest: C–B 3.6 per nm² at 1.46 Å, Al–B 10.9 per nm² at 2.13 Å", "structure": {"cell_A": [[5.644, 0.0, 0.0], [-2.822, 4.888, 0.0], [0.0, 0.0, 38.4]], "symbols": "B B B C B B B B B B C B B B B B B B C B B B B B B C B B B B B B B C B B B B B B C B B B B Al C Al C Hf C Hf C Hf C Al Al C Al C Hf C Hf C Hf C Al Al C Al C Hf C Hf C Hf C Al", "substrate_atoms": 45, "positions_from_the_learned_potential_A": [[0.0, 4.21, 6.79], [-0.81, 2.8, 6.78], [0.82, 2.8, 6.78], [-0.0, 0.01, 7.57], [0.0, 1.54, 7.68], [1.49, 4.12, 7.69], [-1.49, 4.13, 7.69], [2.82, 0.08, 8.33], [4.17, 2.41, 8.32], [1.48, 2.41, 8.31], [2.82, 1.64, 8.64], [0.0, 2.2, 9.37], [0.92, 3.79, 9.37], [-0.92, 3.79, 9.37], [2.82, 1.65, 10.08], [0.0, 1.05, 10.69], [1.91, 4.36, 10.69], [-1.91, 4.36, 10.69], [2.82, 1.63, 11.5], [2.82, 3.21, 11.78], [1.45, 0.84, 11.78], [4.19, 0.84, 11.78], [0.0, 1.68, 12.38], [1.37, 4.05, 12.38], [-1.37, 4.05, 12.38], [0.0, 3.26, 12.65], [2.83, 3.84, 13.45], [0.91, 0.53, 13.45], [4.74, 0.52, 13.45], [0.0, 3.27, 14.08], [2.84, 2.67, 14.76], [1.91, 1.12, 14.76], [3.72, 1.1, 14.76], [0.0, 3.26, 15.52], [-0.02, 4.83, 15.83], [-1.35, 2.45, 15.83], [1.38, 2.49, 15.83], [2.86, 3.32, 16.43], [1.35, 0.82, 16.43], [4.27, 0.75, 16.43], [0.0, 0.0, 16.77], [2.78, 0.62, 17.46], [3.73, 2.09, 17.46], [1.97, 2.18, 17.46], [0.01, 0.01, 18.23], [2.83, 1.63, 31.62], [0.95, 1.63, 31.38], [0.95, 1.63, 29.42], [2.83, 1.63, 28.5], [1.89, 0.0, 27.1], [0.95, 1.63, 25.8], [2.83, 1.63, 24.47], [-0.93, 4.89, 23.06], [0.99, 1.68, 21.82], [2.83, 1.63, 20.5], [2.16, 0.01, 19.41], [0.01, 3.26, 31.62], [-1.87, 3.26, 31.38], [-1.87, 3.26, 29.42], [0.01, 3.26, 28.5], [-0.93, 1.63, 27.1], [-1.87, 3.26, 25.8], [0.01, 3.26, 24.47], [-0.93, 1.63, 23.06], [-1.85, 3.2, 21.83], [0.01, 3.26, 20.4], [-1.07, 1.86, 19.41], [0.01, 0.0, 31.62], [3.77, 0.0, 31.38], [3.77, 0.0, 29.42], [0.01, 0.0, 28.5], [1.89, 3.26, 27.1], [3.77, 0.0, 25.8], [0.01, 0.0, 24.44], [1.89, 3.26, 23.06], [3.71, 0.01, 21.83], [0.01, 0.0, 19.68], [1.76, 3.03, 19.41]], "relaxed_positions_A": [[0.0, 4.21, 6.79], [-0.81, 2.8, 6.78], [0.82, 2.8, 6.78], [-0.0, 0.01, 7.57], [0.0, 1.54, 7.68], [1.49, 4.12, 7.69], [-1.49, 4.13, 7.69], [2.82, 0.08, 8.33], [4.17, 2.41, 8.32], [1.48, 2.41, 8.31], [2.82, 1.64, 8.64], [0.0, 2.2, 9.37], [0.92, 3.79, 9.37], [-0.92, 3.79, 9.37], [2.82, 1.65, 10.08], [0.0, 1.05, 10.69], [1.91, 4.36, 10.69], [-1.91, 4.36, 10.69], [2.82, 1.63, 11.5], [2.82, 3.21, 11.78], [1.45, 0.84, 11.78], [4.19, 0.84, 11.78], [0.0, 1.68, 12.38], [1.37, 4.05, 12.38], [-1.37, 4.05, 12.38], [0.0, 3.26, 12.65], [2.82, 3.85, 13.45], [0.9, 0.52, 13.44], [4.75, 0.52, 13.45], [0.0, 3.26, 14.08], [2.83, 2.67, 14.75], [1.91, 1.12, 14.75], [3.71, 1.1, 14.75], [-0.0, 3.26, 15.52], [-0.02, 4.83, 15.81], [-1.35, 2.46, 15.81], [1.37, 2.48, 15.81], [2.85, 3.32, 16.42], [1.34, 0.8, 16.42], [4.28, 0.75, 16.42], [0.0, -0.0, 16.83], [2.8, 0.62, 17.42], [3.71, 2.11, 17.42], [1.96, 2.15, 17.42], [0.01, -0.0, 18.32], [2.83, 1.63, 31.61], [0.95, 1.62, 31.36], [0.95, 1.63, 29.4], [2.83, 1.63, 28.48], [1.89, -0.0, 27.09], [0.95, 1.62, 25.78], [2.83, 1.63, 24.46], [-0.93, 4.88, 23.05], [0.99, 1.68, 21.8], [2.83, 1.63, 20.47], [2.17, -0.01, 19.36], [0.01, 3.25, 31.61], [-1.88, 3.25, 31.36], [-1.87, 3.26, 29.4], [0.01, 3.26, 28.48], [-0.93, 1.63, 27.09], [-1.87, 3.25, 25.78], [0.01, 3.25, 24.45], [-0.93, 1.63, 23.05], [-1.85, 3.2, 21.8], [0.01, 3.26, 20.4], [-1.07, 1.87, 19.36], [0.01, -0.0, 31.61], [3.77, -0.0, 31.36], [3.77, -0.0, 29.4], [0.01, -0.0, 28.48], [1.89, 3.26, 27.09], [3.77, -0.0, 25.78], [0.01, -0.0, 24.41], [1.89, 3.25, 23.06], [3.71, 0.0, 21.8], [0.01, -0.0, 19.78], [1.75, 3.01, 19.36]], "largest_force_eV_per_A": 0.012}, "notes_on_the_results": {"warnings": ["Hf₃Al₃C₅ has few states at its Fermi level, which its faces, strain or doping can therefore move, and it's calculated without spin–orbit coupling."]}, "run_times": ["structure search with the learned potential PET-MAD and D3 (78 atoms): 233 s on 16 vCPUs (AMD EPYC).", "r²SCAN+rVV10 relaxation of a slab in our DFT code, 7 runs (33 to 78 atoms): 61 to 369 s each on 16 vCPUs (Intel Xeon).", "r²SCAN+rVV10 single point of a slab in our DFT code, 7 runs (33 to 78 atoms): 93 to 438 s each on 16 vCPUs (Intel Xeon)."]}